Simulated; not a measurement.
{"formula": "ZrCr2", "space_group": "I4_1/amd", "property": "plasma frequency and Fermi velocity", "method": {"name": "r²SCAN", "program": "The DFT code and BoltzTraP2 26.3.1", "known_error": "In our tests on 28 metals, its plasma frequencies missed the measured ones by 13% in the median and were mostly too high, most of all in the magnets Fe and FeSn, at 1.7 and 2.6 times the measured."}, "notes": ["BoltzTraP2 interpolated the bands from 343 irreducible k-points. The sums over the Fermi surface are at 300 K, without spin–orbit coupling. The plasma frequency is Drude's, unscreened. All electrons are taken to have one mean free path λ, which isn't calculated. Correlations that make electrons heavier are left out.", "These are the figures of the magnetic order that is given, and can change much with that order.", "The remaining notes are on the crystal's structure and ground state.", "r²SCAN puts the magnetic metals Cr, Fe and Co too low in energy beside many of their compounds, so one that has been made can seem unstable, most of all where that element is among its competing phases.", "r²SCAN can give a metal moments that are too large, or that the real one lacks, and can choose the wrong order.", "r²SCAN's large moments on Cr made several metals' volumes over 5% too large in our tests."], "caution": "The crystal's structure or ground state is in some doubt; see the notes after the results.", "values": {"plasma_frequency_eV": 2.69, "rms_fermi_velocity_1e5_m_per_s": 2.48, "resistivity_times_mean_free_path_1e-16_ohm_m2": 18.0, "lowest_plasma_frequency_eV": 2.58, "highest_plasma_frequency_eV": 2.91, "resistivity_times_mean_free_path_along_best_axis_1e-16_ohm_m2": 15.2, "resistivity_times_mean_free_path_along_worst_axis_1e-16_ohm_m2": 19.8}, "structure": {"origin_choice": 2, "cell": {"a": 5.372, "c": 6.942}, "sites": [["Zr", "4a", 0, 0.75, 0.125], ["Cr", "8d", 0, 0, 0.5]], "relaxed_in": "r²SCAN", "starting_structure": "a measured one from the Crystallography Open Database"}, "ground_state": {"method": "r²SCAN", "program": "dft", "energy_above_hull_meV_per_atom": 119, "magnetic_order": "antiferromagnetic"}, "notes_on_the_results": {"notes": ["The plasma frequency is 2.58 eV in the ab plane and 2.91 along c, with a root mean square of 2.69.", "The resistivity times λ is 19.8 × 10⁻¹⁶ Ω m² in the ab plane and 15.2 along c, with a harmonic mean of 18.0.", "The remaining notes are on the crystal's structure and ground state.", "Its volume ends 7% larger than in the measured structure from which it began, which is beyond the usual error.", "The crystal's relaxation began in space group Fd-3m with 6 atoms in the primitive cell, and didn't keep that symmetry."]}, "run_times": {"this_property": ["r²SCAN single point with band energies, 3 runs (6 atoms, 10×10×10 k-mesh, spin-polarised): from 18 s (bands at 320 k-points) to 28 s (bands at 343 k-points) on 16 vCPUs (AMD EPYC), summing to 69 s.", "BoltzTraP2, band interpolation and Boltzmann transport, 2 runs (6 atoms, 14 bands): 6 s (125 irreducible k-points) and 7 s (343 irreducible k-points) on 4 vCPUs (Intel Xeon).", "Together these used 19 vCPU-minutes."]}}